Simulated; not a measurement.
{"reaction": "Rh(MeCp)(chd) → Rh(MeCp) + chd", "what": "Loss of chd from (1,3-cyclohexadiene)(methylcyclopentadienyl)rhodium as a neutral molecule, in the gas", "ligands": {"MeCp": "methylcyclopentadienyl", "chd": "1,3-cyclohexadiene"}, "about": "Each species is calculated as one uncharged molecule in vacuum, in its lowest form found, whatever its form in a real solid, liquid or vapour. Molecules are chosen to fill series, and some have never been made.", "series": ["Loss of chd from M(MeCp)(chd) as a neutral molecule, in the gas", "Loss of L from Rh(MeCp)L as a neutral molecule, in the gas", "Loss of chd from Rh(chd)Z as a neutral molecule, in the gas"], "method": {"program": "The DFT code, in Gaussian basis sets, with all electrons and scalar relativity (X2C).", "structures": "Shapes, conformers and spins were searched with the learned potential OrbMol-v2. The lowest few of each spin were then relaxed in PBE0-D3(BJ), which also gave the harmonic vibrations. That used x2c-TZVPPall on C and H, and the energies' basis on other atoms.", "energies": "Single points on those structures, each with a search for lower electronic states, in x2c-TZVPPall (quadruple zeta from K on) with added diffuse functions, and with no counterpoise correction. Open shells are unrestricted, and so is a singlet where that lowers it. Each species has the spin that is lowest in ωB97M-V, which is the main method. ωB97M(2) is a double hybrid. Its second-order term can fail badly for a partly filled d shell, above all in the first row.", "CCSD(T)": "On restricted Hartree–Fock orbitals, in x2c-TZVPPall, plus MP2's change on going to x2c-QZVPPall with added diffuse functions. Hf to Hg instead have cc-pwCVTZ-PP and cc-pwCVQZ-PP, with core potentials. The valence is correlated, with any shells just under it, and the rest is frozen. It isn't extrapolated to a complete basis.", "thermal_terms": "An ideal gas at 1 bar, of rigid rotors with PBE0-D3(BJ)'s unscaled harmonic vibrations. The entropy of modes under about 100 cm⁻¹ is damped by Grimme's formula. Only one conformer counts, so entropies and free energies of floppy molecules are rough. All the methods share these terms, and the spin–orbit shift.", "charges_and_bond_orders": "Intrinsic charges and spin populations come from the DFT code's own form of intrinsic atomic orbitals, and bond orders are Wiberg–Mayer indices in similar orbitals.", "spin_orbit_coupling": "Its shift is that of self-consistent two-component PBE0, in a triple-zeta basis with spin–orbit core potentials on heavy atoms. A light degenerate radical has its first-order lowering instead, and a free F, Cl or Br atom has its hydride's shift plus that lowering (an atom's from the DFT code's built-in PBE atom)."}, "check_against_measurements": "This reaction counts as unchecked, as the check had too few cases like it. On 25 measured binding enthalpies of neutral ligands (mostly CO on transition metals, and amines and ethers on group 13), ωB97M-V is off by a mean of 13 kJ/mol (12%), and misses the marks that were set beforehand.", "check_of_the_search": "Of 139 random reactions that were searched again, with 2.5 times the effort and other random starts, 0 of 263 species and 2 of 32 saddles came out over 4 kJ/mol lower. The largest fall in a barrier was 41 kJ/mol (13%). The reaction enthalpies moved by a mean of 0.1 kJ/mol (0.04%). That leaves out 1 whose repeat hadn't ended.", "doubts": ["Some of these results are doubtful; see the notes after them."], "products_less_reactants": {"enthalpy_at_298_K_kJ_per_mol": {"ωB97M-V": 311.8, "PBE0-D3(BJ)": 332.0, "r²SCAN-D4": 354.2, "ωB97M(2)": 377.6, "CCSD(T)": 363.9}, "agreement": "The 5 values agree on its sign. They span 66 kJ/mol, or 21% of ωB97M-V's.", "its_parts_kJ_per_mol": {"ωB97M-V electronic energy": 321.3, "spin–orbit shift": -0.9, "PBE0-D3(BJ) zero-point energy": -11.4, "heating to 298 K": 2.8}, "PBE0-D3(BJ)_entropy_at_298_K_J_per_mol_K": 212, "ωB97M-V_Gibbs_energy_at_1_bar_kJ_per_mol": {"298 K": 249, "500 K": 204, "700 K": 160}, "D3(BJ)_dispersion's_part_of_PBE0's_value_kJ_per_mol": 23.0}, "the_broken_bond_in_PBE0-D3(BJ)": {"ligand": "chd", "binds": "by 4 of its 4 possible donor atoms", "distances_Å": {"Rh–C": [2.088, 2.09, 2.12, 2.123]}, "sum_of_those_bonds'_orders": 1.84, "ligand's_intrinsic_charge_e": -0.32, "ligand's_Bader_charge_e": -0.22, "electronic_energy_to_part_the_unrelaxed_fragments_kJ_per_mol": 522, "their_relaxation_afterwards_kJ_per_mol": {"the rest": -2, "the ligand": -176}}, "ceilings_on_the_rate": {"method": "A rough ceiling, as no path was searched: the equilibrium constant, times the rate at which the two products would rejoin if every collision of hard spheres 5 Å across did so, and at most kT/h. A barrier to rejoining, a change of spin or the need to line up makes the real rate lower, perhaps by powers of ten. It's the forward rate alone, in the high-pressure limit, so a small molecule at a reactor's pressure can be far slower, and a surface far faster. The rates aren't checked against measurements, and an error of 10 kJ/mol changes one 8-fold at 300 °C. The methods share their entropies, whose error can be tenfold too, and isn't in the spread.", "200 °C": {"log10_of_the_rate_per_s": {"ωB97M-V": -13.5, "PBE0-D3(BJ)": -15.7, "r²SCAN-D4": -18.2, "ωB97M(2)": -20.8, "CCSD(T)": -19.2}, "spread_across_methods_in_powers_of_ten": 7.3, "in_ωB97M-V": {"set_by": "the products' parting", "ΔH_kJ_per_mol": 311, "log10_of_the_prefactor_of_exp(−ΔH/RT)_per_s": 20.8}}, "300 °C": {"log10_of_the_rate_per_s": {"ωB97M-V": -7.5, "PBE0-D3(BJ)": -9.3, "r²SCAN-D4": -11.3, "ωB97M(2)": -13.5, "CCSD(T)": -12.2}, "spread_across_methods_in_powers_of_ten": 6.0, "in_ωB97M-V": {"set_by": "the products' parting", "ΔH_kJ_per_mol": 309, "log10_of_the_prefactor_of_exp(−ΔH/RT)_per_s": 20.7}}, "400 °C": {"log10_of_the_rate_per_s": {"ωB97M-V": -3.3, "PBE0-D3(BJ)": -4.8, "r²SCAN-D4": -6.5, "ωB97M(2)": -8.4, "CCSD(T)": -7.3}, "spread_across_methods_in_powers_of_ten": 5.1, "in_ωB97M-V": {"set_by": "the products' parting", "ΔH_kJ_per_mol": 308, "log10_of_the_prefactor_of_exp(−ΔH/RT)_per_s": 20.6}}}, "species": [{"species": "Rh(MeCp)(chd)", "name": "(1,3-cyclohexadiene)(methylcyclopentadienyl)rhodium", "formula": "C12H15Rh", "spin": "singlet", "spins_tried": ["singlet", "triplet"], "starts_relaxed": {"by the learned potential": 54, "by DFT, until clearly higher": 5}, "in_PBE0-D3(BJ)": {"bonds_to_the_centre": [{"ligand": "MeCp", "count": 1, "binds": "by 5 of its 5 possible donor atoms", "distances_Å": {"Rh–C": [2.191, 2.192, 2.204, 2.262, 2.265]}, "sum_of_those_bonds'_orders": 1.15, "ligand's_intrinsic_charge_e": -0.37}, {"ligand": "chd", "count": 1, "binds": "by 4 of its 4 possible donor atoms", "distances_Å": {"Rh–C": [2.088, 2.09, 2.12, 2.123]}, "sum_of_those_bonds'_orders": 1.84, "ligand's_intrinsic_charge_e": -0.32}], "angles_degrees": {"MeCp–Rh–chd": [176]}, "centre's_charge_e": {"intrinsic": 0.69, "Bader": 0.47}, "dipole_moment_D": 0.49, "highest_filled_level_eV": -5.53, "orbital_gap_eV": 5.29, "zero_point_energy_kJ_per_mol": 622.9, "entropy_at_298_K_J_per_mol_K": 451, "strongest_harmonic_infrared_bands_[cm⁻¹,km/mol]": [[817, 40], [3024, 126], [3046, 34], [3090, 31], [3142, 37]], "atoms_Å": "Rh 0.000 0.000 0.000; C 0.014 -1.464 1.725; C 0.495 -2.081 0.532; C 1.827 -2.724 0.353; C -0.569 -2.074 -0.418; C -1.674 -1.403 0.180; C -1.320 -1.050 1.511; H 0.586 -1.332 2.631; H 1.796 -3.769 0.675; H 2.136 -2.705 -0.692; H 2.592 -2.218 0.943; H -0.540 -2.509 -1.404; H -2.630 -1.223 -0.288; H -1.953 -0.541 2.221; C 0.129 1.510 -2.599; C 1.567 1.057 -2.340; C 1.769 0.778 -0.871; C 1.255 1.664 0.121; C -0.083 2.084 -0.121; C -0.652 1.539 -1.309; H 0.107 2.501 -3.068; H -0.366 0.831 -3.297; H 1.791 0.150 -2.906; H 2.286 1.814 -2.677; H 2.693 0.265 -0.621; H 1.770 1.901 1.043; H -0.641 2.659 0.608; H -1.726 1.659 -1.422"}}, {"species": "Rh(MeCp)", "name": "(methylcyclopentadienyl)rhodium", "formula": "C6H7Rh", "spin": "triplet", "⟨S²⟩_in_ωB97M-V": 2.005, "spins_tried": ["singlet", "triplet", "quintet"], "electronic_energies_of_other_low_spins_over_this_one_kJ_per_mol": {"broken-symmetry singlet (a mixture of spins, with ⟨S²⟩ = 1.00 in ωB97M-V)": {"ωB97M-V": 23.8, "PBE0-D3(BJ)": 25.0, "r²SCAN-D4": 22.3, "ωB97M(2)": 21.9}}, "starts_relaxed": {"by the learned potential": 58, "by DFT, until clearly higher": 3}, "in_PBE0-D3(BJ)": {"bonds_to_the_centre": [{"ligand": "MeCp", "count": 1, "binds": "by 5 of its 5 possible donor atoms", "distances_Å": {"Rh–C": [2.225, 2.225, 2.23, 2.23, 2.235]}, "sum_of_those_bonds'_orders": 1.57, "ligand's_intrinsic_charge_e": -0.47}], "centre's_charge_e": {"intrinsic": 0.47, "Bader": 0.29}, "centre's_intrinsic_spin_population": 1.41, "dipole_moment_D": 1.34, "highest_filled_level_eV": -4.73, "orbital_gap_eV": 2.83, "zero_point_energy_kJ_per_mol": 289.4, "entropy_at_298_K_J_per_mol_K": 360, "strongest_harmonic_infrared_bands_[cm⁻¹,km/mol]": [[782, 72], [838, 16], [1040, 31], [3036, 42], [3132, 14]], "atoms_Å": "Rh 0.000 0.000 0.000; C -0.819 -0.498 -2.008; C 0.297 0.375 -2.184; C 0.289 1.685 -2.894; C 1.443 -0.300 -1.667; C 1.039 -1.579 -1.184; C -0.363 -1.701 -1.395; H -1.830 -0.292 -2.327; H 1.071 2.346 -2.518; H -0.668 2.194 -2.780; H 0.463 1.547 -3.967; H 2.453 0.082 -1.682; H 1.685 -2.331 -0.760; H -0.968 -2.563 -1.160"}}, {"species": "chd", "name": "1,3-cyclohexadiene", "formula": "C6H8", "smiles": "C1=CCCC=C1", "spin": "singlet"}], "notes_on_the_results": {"doubts": ["ωB97M-V's reaction energy is 52 kJ/mol below CCSD(T)'s 373 (both electronic), so the main value is unsure."]}, "run_times": ["search over shapes, conformers and spins, with the learned potential OrbMol-v2, 3 runs (14 to 28 atoms): 26 to 341 s each on 4 vCPUs (AMD EPYC).", "PBE0-D3(BJ) relaxations and vibrations, in the DFT code (28 atoms): 587 s on 16 vCPUs (AMD EPYC).", "single points in four functionals, with PBE0's charges and bond orders, in the DFT code (28 atoms): 186 s on 16 vCPUs (AMD EPYC).", "PBE0-D3(BJ) relaxations and vibrations, in the DFT code (14 atoms): 508 s on 8 vCPUs (AMD EPYC).", "single points in four functionals, with PBE0's charges and bond orders, in the DFT code, 2 runs (14 atoms): 228 to 417 s each on 8 vCPUs (AMD EPYC).", "PBE0-D3(BJ) relaxations and vibrations, in the DFT code (14 atoms): 26 s on 4 vCPUs (AMD EPYC).", "single points in four functionals, with PBE0's charges and bond orders, in the DFT code (14 atoms): 58 s on 4 vCPUs (AMD EPYC).", "PBE0 single points without and with spin–orbit coupling, in the DFT code (28 atoms): 51 s on 8 vCPUs (AMD EPYC).", "CCSD(T) in a triple-zeta basis, and MP2 in a quadruple-zeta one, in the DFT code (28 atoms): 75 s on one H100.", "PBE0 single points without and with spin–orbit coupling, in the DFT code, 2 runs (14 atoms): 6 to 179 s each on 4 vCPUs (AMD EPYC).", "CCSD(T) in a triple-zeta basis, and MP2 in a quadruple-zeta one, in the DFT code, 2 runs (14 atoms): 39 to 1,435 s each on 16 vCPUs (AMD EPYC).", "PBE0-D3(BJ) single points of the two unrelaxed fragments, in the DFT code (14 atoms): 20 s on 8 vCPUs (AMD EPYC)."]}